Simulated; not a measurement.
{"formula": "Cs5PS4Cl2", "space_group": "Amm2", "property": "Bader charges", "method": {"name": "r²SCAN+rVV10, with Bader's analysis of the density", "program": "our DFT code", "known_error": "In our tests on over 100 crystals, our DFT code's and VASP's mean charges of an element differed by 0.01 e in the median, and by about 0.3 e at most, in perchlorates, where our DFT code's match a calculation with all the electrons."}, "notes": ["A Bader charge is not an oxidation state: in a salt it's usually smaller, and in an alloy it also counts how the atoms share the space.", "Our own script averages the atoms' charges, and gives any maximum of the density on a bond between two like atoms of a non-metal or metalloid to those atoms.", "The remaining notes are on the crystal's structure and ground state.", "The gap in r²SCAN+rVV10 is typically 20 to 30% too narrow, by our tests."], "values": {"mean_charges_e": {"Cs": 0.83, "P": 1.59, "S": -1.01, "Cl": -0.85}, "mean_basin_volumes_Å3": {"Cs": 38.8, "P": 10.6, "S": 36.5, "Cl": 37.0}}, "structure": {"cell": {"a": 10.13, "b": 11.129, "c": 8.037}, "sites": [["Cs", "2a", 0, 0, 0], ["Cs", "8f", 0.2657, 0.1852, 0.4939], ["P", "2b", 0.5, 0, 0.9641], ["S", "4c", 0.3338, 0, 0.1117], ["S", "4e", 0.5, 0.1476, 0.8116], ["Cl", "4d", 0, 0.2447, 0.7444]], "relaxed_in": "r²SCAN+rVV10", "starting_structure": "a calculated one, made by putting other elements into a structure from the Materials Project or the Crystallography Open Database and relaxing it with the learned potential PET-OMat"}, "ground_state": {"method": "r²SCAN+rVV10", "program": "our DFT code", "energy_above_hull_meV_per_atom": 85, "magnetic_order": "none"}, "notes_on_the_results": {"notes": ["The basins leave out 6% of the cell, where the density is under 0.001 electrons per bohr³."]}, "run_times": {"this_property": ["Our DFT code, r²SCAN+rVV10 single point with Bader charges (12 atoms, 96 k-points): 59 s on 4 vCPUs (Intel Xeon)."]}}